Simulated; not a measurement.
{"formula": "MgCr2O4", "space_group": "Cmcm", "property": "the thermal expansion, the Grüneisen parameter, and the volume and bulk modulus when warm", "method": {"name": "quasi-harmonic phonons, starting from the crystal as relaxed in r²SCAN+U (U = 1 eV on Cr)", "program": "The DFT code; the learned potential PET-OMat", "settings": {"functional": "PBEsol", "axes": false}, "run_in": "PBEsol", "by_quantity": ["bulk modulus: PBEsol, Reuss's bound at 300 K, on the crystal relaxed again in that", "Grüneisen parameter: PBEsol, quasi-harmonic to first order, at 300 K, on the crystal relaxed again in that", "heat capacity: PBEsol, quasi-harmonic to first order, at constant pressure, with the electrons' part, if any, at 300 K, on the crystal relaxed again in that", "linear thermal expansion: PBEsol, quasi-harmonic to first order, at 300 K, on the crystal relaxed again in that; a mean over directions", "mean linear thermal expansion: PBEsol, quasi-harmonic to first order, on the crystal relaxed again in that; a mean over directions"], "in_general": "Phonons at a few wavevectors are calculated with the crystal pulled and pushed, after relaxing it in the chosen functional. Grüneisen's relation gives the expansion, at the volume of 0 K. Further anharmonicity and magnetic disorder are left out. For 50 simple crystals at 300 K, PBEsol and r²SCAN were typically 5–10% off measurement, and one time in ten a quarter off (Adachi, 2009; Corruccini and Gniewek, 1961; others). The DFT code gives the forces and stresses. Our own scripts take the compliance and the phonons by finite differences, and sum over the modes. Learned potentials, on structures that they relaxed, usually guide the choice of wavevectors and swelling.", "caveats": ["This first-order formula was chosen here over the full quasi-harmonic one because it matched measured expansions better, and this crystal may have been among those compared."]}, "structure": {"cell": {"a": 2.839, "b": 9.535, "c": 9.691}, "sites": [["Mg", "4c", 0, 0.1121, 0.25], ["Cr", "8f", 0, 0.367, 0.0719], ["O", "4a", 0, 0, 0], ["O", "4c", 0, 0.4617, 0.25], ["O", "8f", 0, 0.2718, 0.6142]], "relaxed_in": "r²SCAN+U (U = 1 eV on Cr)", "starting_structure": "a calculated one from the Materials Project"}, "values": {"mean_linear_thermal_expansion_at_300_K_by_PBEsol_in_10⁻⁶/K": 7.9, "mean_linear_thermal_expansion_from_300_to_1000_K_by_PBEsol_in_10⁻⁶/K": 9.7, "mean_Grüneisen_parameter_at_300_K_by_PBEsol": 1.36, "thermal_pressure_coefficient_at_300_K_by_PBEsol_in_MPa/K": 4.55, "Reuss_bulk_modulus_at_300_K_by_PBEsol_in_GPa": "190.2 (and 199.8 at 0 K without vibrations)", "heat_capacity_at_constant_pressure_at_300_K_by_PBEsol_in_J/(K·mol_of_atoms)": 18.8, "volume_at_300_K_with_vibrations_by_PBEsol_in_Å³_per_atom": "9.24 (and 9.12 without them)", "mean_linear_thermal_expansion_at_300_K_in_the_full_quasi-harmonic_approximation_by_PBEsol_in_10⁻⁶/K": 8.2, "share_of_the_positive_part_of_the_expansion_at_300_K_that_modes_with_a_negative_Grüneisen_parameter_cancel_by_PBEsol_in_%": 3}, "notes_on_the_results": {"notes": ["Thermal expansion, quasi-harmonic to first order, in the DFT code with PBEsol, after relaxing the crystal again in that method, to 9.12 Å³ per atom. Its largest moment there is 2.20 μB, where r²SCAN+U gave 2.38. The phonons are frozen waves at 5 special wavevectors, in supercells of up to 84 atoms, with the crystal pulled and pushed by up to 0.8%. As a check, a set that samples the zone more coarsely (2 special wavevectors, in supercells of up to 56 atoms) gives a mean coefficient of 8.0 × 10⁻⁶/K and a mean Grüneisen parameter of 1.37. Both sets were chosen from the lattice alone, since none of the learned potentials could guide the choice.", "At 300 K the mean linear coefficient is 7.9 × 10⁻⁶/K. The mean coefficient is 2.4 at 100 K, 5.8 at 200 K, 8.9 at 400 K, 9.5 at 500 K, 10.0 at 700 K, 10.3 at 1000 K and 10.5 at 1300 K, and averages 9.7 from 300 to 1000 K. The modes and the stiffness are kept as at 0 K, so a real crystal's coefficient usually rises further when hot.", "At 300 K the coefficient is the mean Grüneisen parameter, 1.36, times the heat capacity, 3.35 J/(K cm³), over three times the bulk modulus, 193.0 GPa by Reuss's bound, all at the volume that zero-point motion gives at 0 K. The first two multiply to the thermal pressure coefficient, by which the pressure rises at fixed volume: 4.55 MPa/K. The full quasi-harmonic approximation, which lets the crystal soften as it swells and here, as a simplification, takes each frequency as a straight line in the strain, gives 8.2 × 10⁻⁶/K, and in insulators tends to overshoot.", "The lowest third of the modes, at 203 cm⁻¹ on average and with 49% of their kinetic energy on Cr, have a Grüneisen parameter of 1.32, and add 3.2 × 10⁻⁶/K to the mean coefficient. For the middle third (405 cm⁻¹, 59% on O) those are 1.31 and 2.5, and for the highest (548 cm⁻¹, 88% on O) 1.47 and 2.2. In the coarser set of wavevectors the parameters differ from these by up to 0.08, and the frequencies by up to 3%. Modes with a negative Grüneisen parameter cancel 3% of what the rest adds. In the coarser set that share is 0%.", "Zero-point motion changes the static crystal's volume by +0.89%, and warming to 300 K by a further +0.36%, which makes 9.24 Å³ per atom. That takes the bulk modulus from the static crystal's 199.8 GPa to 190.2. The heat capacity at 300 K is 18.6 J/(K·mol of atoms) at constant volume, and 18.8 at constant pressure.", "The calculated modes' frequencies follow, in cm⁻¹ at the volume of 0 K, with each one's Grüneisen parameter under an even pressure in brackets. At q = (1/6, 1/2, 0), which stands for 22.2% of the zone: 108 (1.08), 120 (0.25), 123 (1.44), 167 (1.75), 170 (2.92), 174 (1.42), 193 (1.03), 205 (1.77), 213 (0.51), 234 (1.47), 240 (1.40), 253 (1.03), 267 (1.56), 271 (1.26), 277 (1.47), 313 (0.89), 316 (1.42), 349 (1.03), 365 (1.23), 392 (1.09), 425 (1.41), 433 (1.30), 439 (1.22), 448 (1.16), 454 (1.92), 456 (1.69), 464 (1.59), 470 (1.96), 483 (1.57), 485 (1.53), 490 (1.50), 507 (1.53), 517 (1.84), 517 (1.48), 521 (1.54), 546 (1.55), 581 (1.15), 598 (1.22), 602 (1.42), 614 (1.28), 626 (1.17), 629 (1.42). At q = (1/6, 5/6, 0), which stands for 22.2% of the zone: 125 (2.82), 145 (1.04), 156 (0.88), 161 (1.10), 171 (1.86), 185 (1.05), 190 (1.06), 192 (0.66), 222 (0.79), 224 (1.26), 225 (1.05), 239 (1.48), 265 (1.49), 270 (1.50), 279 (1.28), 311 (1.52), 322 (1.34), 355 (0.96), 356 (1.60), 392 (1.10), 425 (1.41), 435 (1.36), 438 (1.27), 449 (1.07), 449 (1.93), 452 (1.73), 460 (1.80), 465 (1.96), 482 (1.50), 488 (1.37), 490 (1.62), 502 (1.55), 509 (1.80), 513 (1.48), 515 (1.71), 541 (1.62), 581 (0.97), 603 (1.41), 612 (1.34), 621 (1.17), 624 (1.42), 632 (1.17). At q = (1/6, 1/6, 0), which stands for 22.2% of the zone: 74 (1.77), 99 (1.75), 120 (2.04), 153 (1.00), 159 (1.42), 179 (1.03), 187 (2.36), 215 (1.21), 225 (1.88), 237 (1.09), 244 (1.01), 262 (1.82), 264 (1.34), 267 (1.24), 274 (1.83), 322 (1.08), 325 (1.00), 349 (0.79), 367 (0.92), 389 (1.12), 427 (1.37), 435 (1.22), 440 (1.20), 448 (1.15), 454 (1.87), 460 (2.04), 466 (1.83), 475 (1.41), 484 (1.75), 489 (1.42), 494 (1.44), 518 (1.49), 520 (1.60), 523 (1.55), 530 (1.45), 540 (1.64), 582 (1.26), 590 (1.29), 598 (1.54), 610 (1.10), 616 (1.23), 627 (1.36). At q = (1/2, 1/6, 0), which stands for 22.2% of the zone: 108 (8.07), 141 (3.79), 177 (−2.01), 189 (−1.97), 202 (−0.07), 203 (0.82), 212 (1.18), 226 (0.70), 241 (0.37), 258 (0.52), 266 (1.00), 279 (1.06), 280 (0.28), 302 (0.81), 302 (0.72), 304 (0.88), 315 (0.76), 324 (0.49), 404 (1.71), 420 (1.34), 430 (1.88), 432 (1.41), 466 (1.73), 468 (1.45), 477 (1.43), 478 (2.01), 481 (1.77), 486 (1.69), 501 (1.41), 505 (1.38), 511 (1.79), 516 (1.54), 524 (1.20), 524 (1.61), 530 (1.57), 535 (1.86), 542 (1.30), 559 (1.40), 561 (1.71), 572 (1.32), 582 (1.24), 599 (1.46). At q = (1/2, 1/2, 0), which stands for 11.1% of the zone: 107 (7.55), 143 (4.13), 176 (−1.92), 184 (−1.83), 198 (1.20), 215 (0.28), 219 (1.09), 228 (0.30), 236 (0.59), 252 (0.56), 273 (0.72), 279 (0.19), 292 (0.88), 297 (0.55), 298 (0.92), 298 (0.76), 318 (0.70), 321 (0.61), 404 (1.78), 419 (1.36), 421 (1.94), 433 (1.33), 469 (1.45), 472 (1.96), 474 (1.53), 475 (1.92), 488 (1.80), 488 (1.54), 499 (1.50), 500 (1.36), 515 (1.51), 519 (2.10), 520 (1.07), 521 (1.16), 531 (1.68), 533 (1.93), 541 (1.15), 560 (1.78), 563 (1.48), 569 (1.39), 584 (1.15), 601 (1.43). Here q is in the reciprocal axes of the conventional cell.", "In DFT the crystal is stable at the wavevectors that were calculated, at the volume that it has at rest. But in the learned potential PET-OMat, which relaxes the structure in place of DFT, the crystal has modes that are very soft or change very steeply with strain. If it has a very soft mode after all, DFT's wavevectors miss what that adds. Left out are defects, melting and other changes of phase, and any anharmonicity beyond the modes' shift with strain. The spins keep their order at 0 K, so what its loss does to the volume, which makes Invar and other magnets shrink, is left out too."]}, "run_times": {"this_calculation": ["PBEsol single point (28 atoms, 40 k-points, spin-polarised): 9 s on 4 vCPUs (AMD EPYC).", "PBEsol single point, 203 runs (spin-polarised): from 6 s (28 atoms, 100 k-points) to 3.5 min (84 atoms, 36 k-points) on 16 vCPUs, summing to 4.3 h.", "PBEsol relaxation (28 atoms, 40 k-points, spin-polarised, 7 steps): 10 s on 16 vCPUs (AMD EPYC).", "The learned potential PET-OMat, relaxation, and quasi-harmonic phonons in supercells (14-atom unit cell): 2.2 min on 4 vCPUs (AMD EPYC).", "Together these used 69 vCPU-hours."]}}